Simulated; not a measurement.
{"series": "Loss of NMe2 from Ga(NMe2)ₙ(OH)₃₋ₙ as a radical, in the gas", "what_changes": "the number of NMe2 ligands, n", "about": "These values are gathered from the members' own records, and the series may have further members that aren't given here. A pair of members is compared in the methods that have both. The methods disagree on it if two put it in opposite orders, each by more than any stated margin, and it's otherwise too close to tell if one is within that margin. Signs are counted likewise. A percentage is null where the mean size is within the margin. Agreement between methods doesn't show that they're right.", "quantities": [{"quantity": "the reaction's enthalpy at 298 K, in kJ/mol", "methods_and_checks": ["Single points, in Gaussian bases, on PBE0-D3(BJ) structures, with shared vibrational and spin–orbit terms. CCSD(T) is in a triple-zeta basis, with MP2's correction to quadruple zeta. A member may never have been made. The check that follows covers only the members that are marked as within it. On 36 measured main-group bond enthalpies (nearly all to H, halogens or alkyls, and none of them to Ga or In), ωB97M-V is off by a mean of 10 kJ/mol (3.1%), and passes the marks that were set beforehand."], "members": [{"member": "Ga(NMe2)(OH)2", "ωB97M-V": 300.4, "PBE0-D3(BJ)": 287.6, "r²SCAN-D4": 273.1, "ωB97M(2)": 310.8, "CCSD(T)": 317.5}, {"member": "Ga(NMe2)2(OH)", "ωB97M-V": 299.4, "PBE0-D3(BJ)": 285.3, "r²SCAN-D4": 270.2, "ωB97M(2)": 307.0, "CCSD(T)": 312.0}, {"member": "Ga(NMe2)3", "ωB97M-V": 309.8, "PBE0-D3(BJ)": 293.3, "r²SCAN-D4": 276.2, "ωB97M(2)": 317.2, "CCSD(T)": 320.3}], "agreement": {"margin": 4.0, "all methods": {"on_each_member's_sign": {"agree": 3, "disagree": 0}, "on_each_pair's_order": {"agree": 1, "disagree": 0, "too_close_to_tell": 2}}, "PBE0-D3(BJ) against ωB97M-V": {"on_each_member's_sign": {"agree": 3, "disagree": 0}, "on_each_pair's_order": {"agree": 2, "disagree": 0, "too_close_to_tell": 1}, "mean_difference": -14.5, "mean_absolute_difference_as_percent_of_the_mean_size": 4.8, "mean_absolute_difference_in_changes_between_members_as_percent_of_their_mean_size": 35.6}, "r²SCAN-D4 against ωB97M-V": {"on_each_member's_sign": {"agree": 3, "disagree": 0}, "on_each_pair's_order": {"agree": 1, "disagree": 0, "too_close_to_tell": 2}, "mean_difference": -30.0, "mean_absolute_difference_as_percent_of_the_mean_size": 9.9, "mean_absolute_difference_in_changes_between_members_as_percent_of_their_mean_size": 60.6}, "ωB97M(2) against ωB97M-V": {"on_each_member's_sign": {"agree": 3, "disagree": 0}, "on_each_pair's_order": {"agree": 2, "disagree": 0, "too_close_to_tell": 1}, "mean_difference": 8.47, "mean_absolute_difference_as_percent_of_the_mean_size": 2.8, "mean_absolute_difference_in_changes_between_members_as_percent_of_their_mean_size": 28.8}, "CCSD(T) against ωB97M-V": {"on_each_member's_sign": {"agree": 3, "disagree": 0}, "on_each_pair's_order": {"agree": 1, "disagree": 0, "too_close_to_tell": 2}, "mean_difference": 13.4, "mean_absolute_difference_as_percent_of_the_mean_size": 4.4, "mean_absolute_difference_in_changes_between_members_as_percent_of_their_mean_size": 63.5}}}, {"quantity": "the length of the bond that breaks, in Å", "methods_and_checks": ["Relaxed in PBE0-D3(BJ), in the DFT code. On 33 measured gas-phase bond lengths, PBE0-D3(BJ) is off by a mean of 0.009 Å (0.5%), and passes the marks that were set beforehand."], "members": [{"member": "Ga(NMe2)(OH)2", "PBE0-D3(BJ)": 1.795}, {"member": "Ga(NMe2)2(OH)", "PBE0-D3(BJ)": 1.81}, {"member": "Ga(NMe2)3", "PBE0-D3(BJ)": 1.816}]}]}